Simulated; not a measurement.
{"formula": "Ti5As3N", "space_group": "P6_3/mcm", "property": "optical response and colour of a metal", "method": {"name": "r²SCAN", "program": "dft", "known_error": "In our tests on 21 metals, its reflectance near 633 nm missed the measured one by 4 percentage points in the median, but by 19 to 28 in copper, TiN and AuAl₂, and in an earlier test by 38 in VN."}, "notes": ["The spectrum is that of independent particles, without local fields or spin–orbit coupling. The free electrons' damping isn't calculated, but taken as 0.1 eV. The transitions between bands are smeared by 0.1 eV, and their lifetimes, which would smooth peaks and dips, are left out.", "A reflectance is a flat surface's at normal incidence, and the colour is that of its mirror reflection in daylight. They and ε are means over polarisations. The film is free-standing and has that mean ε, and the sunlight is AM1.5G. The sphere is far smaller than the wavelength, and a value for a range is a mean over photon energy.", "The lowest plasmon is taken as the first energy at which ε₁ rises through zero with an ε₂ under 2, or under 5 if that zero is sharp. The strongest peak of energy loss can lie far higher. Over 8 eV ε₁ often grazes zero, so the plasmon can be many eV wide, and another zero could have counted. Its energy hasn't been tested against measurement."], "structure": {"cell": {"a": 7.392, "c": 5.349}, "sites": [["Ti", "4d", "1/3", "2/3", 0], ["Ti", "6g", 0.2252, 0, 0.25], ["As", "6g", 0.596, 0, 0.25], ["N", "2b", 0, 0, 0]], "relaxed_in": "r²SCAN", "starting_structure": "a calculated one from the Alexandria database"}, "values": {"unscreened_plasma_energy_of_free_electrons_eV": 2.27, "least_unscreened_plasma_energy_over_polarisations_eV": 1.9, "polarisation_of_plasmon_and_onset": "along c", "lowest_plasmon_eV": 19.87, "interband_onset_eV": null, "reflectance_percent": {"450 nm": 50, "550 nm": 48, "633 nm": 53, "650 nm": 55}, "permittivity_at_633_nm": {"ε1": -0.95, "ε2": 18}, "interband_ε2": {"0.5 eV": 62, "0.75 eV": 47, "1 eV": 38, "1.25 eV": 38, "1.5 eV": 29, "2 eV": 17, "3 eV": 14, "5 eV": 10}, "plasmonic_quality_−ε1/ε2_at_633_nm": 0.05, "colour_CIELAB": {"L*": 75, "a*": 2, "b*": 0, "C*": 2}, "sunlight_absorbed_by_an_opaque_piece_percent": 44, "daylight_through_a_10_nm_film_percent": 26, "width_of_hyperbolic_range_eV": 0.0, "absorption_of_a_small_sphere_in_water_um2_per_um3": {"400 to 700 nm": 15, "700 to 1350 nm": 4.5}, "mean_interband_ε2_from_800_to_2500_nm": 41}, "ground_state": {"method": "r²SCAN", "program": "dft", "energy_above_hull_meV_per_atom": 41, "magnetic_order": "none"}, "notes_on_the_results": {"notes": ["The free electrons' plasma energy is 2.27 eV (1.9 across c and 2.9 along c). The plasmon is given for light polarised along c, where the crystal conducts best. That polarisation's ε₁ first rises through zero at 0.91 eV, but with an ε₂ of 31 that is too damped to count as a plasmon. The lowest zero that is sharp, or has little loss, is the plasmon at 19.87 eV.", "For light polarised along c, the ε₂ of the transitions between bands is already over 1 at 0.3 eV, the lowest energy that is looked at, so no onset is given. A clear window, in which it stays under 1 just above the plasmon, is looked for only where the plasmon lies under 5 eV.", "At 633 nm, by axis, ε is −2.8 + 17i across c and 2.7 + 20i along c. Depending on the polarisation, it reflects 54% across c and 52% along c, a contrast of 3 points by the unrounded values.", "The absorption of a small sphere of it in water has no strong, clear peak between 0.5 and 5 eV, but rises to 44 μm² per μm³ by 5 eV. The sphere's plasmon needs ε₁ near −3.5 and a small ε₂.", "From 2.87 eV to 4.10 eV, ε₁ is negative for one polarisation and positive for another, and that is the widest of several such stretches. But to count as hyperbolic it has to be larger in size than ε₂ in both, and no such range is 0.05 eV wide. Within that stretch it comes nearest at 3.92 eV, where ε is 2.7 + 10i across c and −2.8 + 11i along c."]}, "run_times": {"this_property": ["r²SCAN single point with independent-particle optics (18 atoms, 288 k-points, 242 bands, k·p interpolation between the k-points): 1.8 min on 4 vCPUs (AMD EPYC)."]}}